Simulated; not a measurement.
{"property": "binding of a point defect to a dislocation", "host": "InP", "host_structure": "zinc-blende", "dislocation": "Lomer edge dislocation", "burgers_vector": "1/2⟨110⟩, 4.18 Å long", "line": "⟨110⟩", "glide_plane": "{001}", "core": "P core", "form": "5/7 ring (rings as seen along the line)", "defect": "Si in place of In", "series": ["Substitutes for In, and its vacancy, at the Lomer edge dislocation (P core) in InP, by defect", "Si in place of In at the dislocations of InP, by dislocation"], "definition": "The defect's energy in the perfect crystal less that at its best place found at the core, each over the same cell without it, so that a positive value means attraction. The defect is defined by the atoms added and removed, and may take any shape. The main value has the Fermi level at the middle of each method's own gap, and on each side the charge that HSE06 makes stable there, among those found. The cores' own bands keep their filling.", "cell": "A periodic cell of 560 atoms, 16.7 Å long along the line, has two straight dislocations of opposite sign. Each lies 21 Å from the nearest other, and the cell was strained to cancel its mean stress, except along the line. The two cores are chemically unlike, and can carry opposite charges, which shifts each one's electrostatic potential. One dislocation takes the defect.", "method": "Plane-wave PAW DFT in our DFT code, at 0 K, with no vibrations or spin–orbit coupling. Every run has a cutoff of 330 eV (the middle of its fade, and below the program's default for many elements) and Gaussian smearing of 0.01 eV. r²SCAN relaxed the structures, at its own lattice. The values in HSE06 and a dielectric-dependent r²SCAN hybrid (10.3% exact exchange, which is 1/ε∞ in r²SCAN) are single points on those. Each supercell's energy follows our DFT code's search for lower electronic states, magnetic ones included. The reference is a perfect supercell of 576 atoms with the same length along the line. Forces are under 0.02 eV/Å, at the k-point (¼, ¼, ¼). Charged cells have Kumagai and Oba's correction, with r²SCAN's static permittivity (a mean of 12.7), and the two cells are aligned by the potential at the atoms farthest from the cores. A charge counts only where our own test finds its carriers bound to the defect, and not spread through the cell or along a core. A carrier that only a hybrid's own relaxation would trap is missed.", "search": "At the core the learned potential PET-MAD made 55 relaxations, from unlike sites and from random leaps. At each charge of the main search another learned potential relaxed 33 starts. DFT relaxed 10 structures: the lowest of those and some sites picked for their strain or bonding, and at other charges its own lowest and some with a bond opened. The perfect crystal was searched likewise, with 5 in DFT.", "known_errors": "This kind of calculation missed its small check against measurements. In Si, r²SCAN binds neutral O 44% and neutral B 90% more strongly than measured, and neutral Au 53% more weakly, though measurements average over sites. A weaker check of sites, mostly against images of nitride alloys, passed with 9 of 10: in eight cases in GaN, AlN and diamond (four from one experiment) r²SCAN puts the solute on the observed side of the core, as its size alone would, and in GaN it picks the dislocation that gathers more Al, but not the one that gathers more Mg. Binding energies in other hosts, and the charge levels, are unchecked. In 15 repeats, a cell with 1.8 times the atoms changed r²SCAN's binding by 0.025 eV (3%) on average, and by up to 0.08 eV (20%) for a charged dopant in GaAs. In 5, a longer line changed it by 0.016 eV (1%) on average. In 29 random cases, two searches from different seeds, one twice as wide and neither with exchanges of atoms, gave main values within 0.05 eV in 25. For a vacancy and an interstitial in SiC they differed by 0.6 and 0.7 eV (19 and 66%). In 6 cases the energy at some charge differed by over 0.1 eV, so the other charges and the levels are less sure. On 67 bindings in 14 semiconductors, r²SCAN in VASP differed by 0.024 eV (2%) on average, and at most by 0.18 eV (43%), for Cu in InP. That leaves out five in which VASP ended in another spin state, and those in which it gave no value. In 58 tests of r²SCAN, PBEsol and RPBE on small cells, these settings gave forces within 0.5% of those at 600 eV with the default cores.", "doubts": ["A charged defect's binding here includes the electrostatic potential of a charged line, which depends on the distance to the other core, and in a real crystal on its screening.", "Some of these results are doubtful; see the notes after them."], "charge": {"at_the_core": 1, "in_the_perfect_crystal": 1}, "binding_energy_eV": {"r²SCAN": 0.82, "HSE06": 0.84, "dielectric-dependent r²SCAN hybrid": 0.84}, "agreement": "All find attraction. They span 0.02 eV, or 2% of their mean size.", "by_charge": {"+1": {"r²SCAN at the core": "4 P at 2.24–2.25 Å, 0.0 μB", "r²SCAN in the perfect crystal": "4 P at 2.31 Å, 0.0 μB", "binding_eV": {"r²SCAN": 0.82, "HSE06": 0.84}}, "0": {"r²SCAN at the core": "leaves electrons in a band", "r²SCAN in the perfect crystal": "leaves electrons in a band"}, "−1": {"r²SCAN at the core": "leaves electrons in a band", "r²SCAN in the perfect crystal": "3 P at 2.33 Å, 0.0 μB, and metastable, as freeing carriers to a band gains 1.62 eV"}}, "charge_levels": {"about": "Transitions between the charges that count, in eV above the perfect crystal's valence edge, so with no shallow, hydrogen-like ones. HSE06 has only the charges that r²SCAN makes stable in or near its gap, at the core or in the crystal. The core's are given only within the window in which the clean core stays neutral, as judged by the clean array's bands and by opening a bond to trap two carriers.", "r²SCAN": {"crystal's_gap": 1.03, "in_the_perfect_crystal": "none found", "window": [0.37, 0.61], "at_the_core": "none found", "binding_eV_with_the_Fermi_level_at_the_window's_ends": [0.82, 0.82]}, "HSE06": {"crystal's_gap": 1.36, "in_the_perfect_crystal": "none found", "window": [0.44, 0.91], "at_the_core": "none found", "binding_eV_with_the_Fermi_level_at_the_window's_ends": [0.84, 0.84]}}, "by_place": {"about": "r²SCAN's binding at each unlike place that it relaxed, with the charge +1 there and in the perfect crystal. ", "columns": ["x from the core's middle (Å)", "y", "the clean site's volume (% over the crystal's)", "nearest atoms", "binding (eV)"], "rows": [[0.0, 4.7, -8.1, "4 P at 2.24–2.25 Å", 0.82], [-1.6, 1.8, -5.1, "4 P at 2.19–2.36 Å", 0.28], [-10.2, 7.1, -0.2, "4 P at 2.27–2.33 Å", 0.02, "between the dislocations"], [9.6, 1.1, 0.7, "4 P at 2.25–2.38 Å", -0.09], [0.0, -4.6, 14.6, "4 P at 2.34–2.45 Å", -1.32]]}, "structures_in_r²SCAN": {"about": "Of the main states. Atoms are given in Å from the guest, with z along the line, and at the core y normal to {001}. The crystal's nearest neighbours are 2.56 Å apart. A Löwdin charge depends on its basis, and suits only a comparison of the two places.", "clean_core": {"period_ang": 4.18, "in_8.35_ang_of_line": {"rings_of_3_4_5_or_7_atoms": {"5": 4, "7": 4}, "atoms_without_their_four_usual_neighbours": {"P bonded to 3 In and 1 P": 4}}, "shortest_and_longest_bonds_ang": {"In–P": [2.47, 2.72], "P–P": [2.23, 2.23]}, "least_and_greatest_bond_angle_deg": [92, 129]}, "at_the_core": {"ang_from_the_core's_middle": 4.7, "side": "the extra half-plane's (compressed)", "clean_site's_Voronoi_volume_percent_over_the_crystal's": -8.1, "clean_site's_neighbours": {"P": 4}, "electron's_potential_energy_at_the_clean_site_over_the_far_atoms'_eV": 0.08, "nearest_atoms": "4 P at 2.24–2.25 Å", "ang_off_its_site": 0.05, "host_atoms_that_moved_over_0.3_bonds": 0, "Lowdin_charge_e": 0.51, "moment_added_to_the_cell_muB": 0.0, "charge_correction_eV": 0.06, "atoms": ["Si 0.00 0.00 0.00", "P 1.88 1.22 0.00", "P -1.88 1.22 0.00", "P 0.00 -1.21 1.89", "P 0.00 -1.21 -1.89", "In 3.93 -0.28 0.00", "In -3.93 -0.28 0.00", "In -2.06 2.72 -2.07", "In 2.06 2.72 2.07", "In 2.06 2.72 -2.07", "In -2.06 2.72 2.08", "In -1.78 -2.99 -2.03", "In -1.78 -2.99 2.03", "In 1.77 -2.99 -2.03", "In 1.77 -2.99 2.03", "In 0.00 0.07 -4.11", "In 0.00 0.07 4.11", "P -1.12 -4.42 0.00", "P 1.11 -4.43 0.00"]}, "in_the_perfect_crystal": {"nearest_atoms": "4 P at 2.31 Å", "ang_off_its_site": 0.0, "host_atoms_that_moved_over_0.3_bonds": 0, "Lowdin_charge_e": 0.48, "moment_added_to_the_cell_muB": 0.0, "charge_correction_eV": 0.06, "atoms": ["Si 0.00 0.00 0.00", "P -2.17 -0.77 0.00", "P 0.00 2.31 0.00", "P 1.09 -0.77 1.89", "P 1.09 -0.77 -1.89", "In -1.20 3.35 2.09", "In -3.56 0.02 2.09", "In 1.18 -3.39 2.04", "In 3.58 0.02 2.04", "In -3.56 0.02 -2.09", "In 1.18 -3.39 -2.04", "In -1.20 3.35 -2.09", "In 2.41 3.35 0.00", "In 3.58 0.02 -2.04", "In -2.35 -3.39 0.00", "In -0.03 0.02 4.14", "In -0.03 0.02 -4.14"]}}, "notes_on_the_results": {"doubts": ["So whatever happens over about 5 Å from a core may owe more to the cell than to a lone dislocation."]}, "run_times": ["r²SCAN relaxation of the host alone in the dipole's cell, with a search for lower electronic states, in our DFT code (560 atoms): 52 s on one H200.", "a search of a defect's sites and shapes, with the learned potential PET-MAD, 2 runs (560 to 576 atoms): 172 to 186 s each on 16 vCPUs (AMD EPYC, Intel Xeon).", "r²SCAN relaxation of the defect in the dipole's cell, with a search for lower electronic states, in our DFT code, 10 runs (560 atoms): 48 to 112 s each on one H100.", "relaxations with a learned potential, and not DFT, 6 runs (560 to 576 atoms): 4 to 7 s each on one shared H100.", "HSE06 single point of the defect in the dipole's cell, with a search for lower electronic states, in our DFT code (560 atoms): 118 s on one H100.", "HSE06 single point of the host alone in the dipole's cell, with a search for lower electronic states, in our DFT code (560 atoms): 99 s on one H200.", "r²SCAN relaxation of carriers that the clean core traps, in the dipole's cell, with a search for lower electronic states, in our DFT code, 2 runs (560 atoms): 76 to 107 s each on one H200.", "dielectric-dependent r²SCAN hybrid single point of the defect in the dipole's cell, with a search for lower electronic states, in our DFT code (560 atoms): 153 s on one H100.", "dielectric-dependent r²SCAN hybrid single point of the host alone in the dipole's cell, with a search for lower electronic states, in our DFT code (560 atoms): 132 s on one H200.", "r²SCAN relaxation of the host alone in the perfect supercell, with a search for lower electronic states, in our DFT code (576 atoms): 46 s on one H100.", "r²SCAN relaxation of the defect in the perfect supercell, with a search for lower electronic states, in our DFT code, 5 runs (576 atoms): 50 to 101 s each on one H100.", "HSE06 single point of the defect in the perfect supercell, with a search for lower electronic states, in our DFT code (576 atoms): 124 s on one H100.", "HSE06 single point of the host alone in the perfect supercell, with a search for lower electronic states, in our DFT code (576 atoms): 111 s on one H200.", "dielectric-dependent r²SCAN hybrid single point of the defect in the perfect supercell, with a search for lower electronic states, in our DFT code (576 atoms): 166 s on one H100.", "dielectric-dependent r²SCAN hybrid single point of the host alone in the perfect supercell, with a search for lower electronic states, in our DFT code (576 atoms): 148 s on one H200."]}